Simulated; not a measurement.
{"series": "Loss of an alkene from OtBu in M(MeCp)(OtBu)3, in the gas", "what_changes": "the central atom, M", "about": "These values are gathered from the members' own records, and the series may have further members that aren't given here. A pair of members is compared in the methods that have both. The methods disagree on it if two put it in opposite orders, each by more than any stated margin, and it's otherwise too close to tell if one is within that margin. Signs are counted likewise. A percentage is null where the mean size is within the margin. Agreement between methods doesn't show that they're right.", "quantities": [{"quantity": "the reaction's enthalpy at 298 K, in kJ/mol", "methods_and_checks": ["Single points, in Gaussian bases, on PBE0-D3(BJ) structures, with shared vibrational and spin–orbit terms. CCSD(T) is in a triple-zeta basis, with MP2's correction to quadruple zeta. A member may never have been made. The check that follows covers only the members that are marked as within it. On 16 measured enthalpies of reductive elimination (of H2, CH4, SiH4 or a halogen, mostly from groups 13 and 14), ωB97M-V is off by a mean of 11 kJ/mol (3.7%), and passes the marks that were set beforehand."], "members": [{"member": "Ti(MeCp)(OtBu)3", "ωB97M-V": 77.1, "PBE0-D3(BJ)": 80.8, "r²SCAN-D4": 76.5, "ωB97M(2)": 81.0}, {"member": "Zr(MeCp)(OtBu)3", "ωB97M-V": 75.7, "PBE0-D3(BJ)": 80.0, "r²SCAN-D4": 74.3, "ωB97M(2)": 79.3}, {"member": "Hf(MeCp)(OtBu)3", "ωB97M-V": 76.1, "PBE0-D3(BJ)": 80.3, "r²SCAN-D4": 75.6, "ωB97M(2)": 80.8}], "agreement": {"margin": 4.0, "all methods": {"on_each_member's_sign": {"agree": 3, "disagree": 0}, "on_each_pair's_order": {"agree": 0, "disagree": 0, "too_close_to_tell": 3}}, "PBE0-D3(BJ) against ωB97M-V": {"on_each_member's_sign": {"agree": 3, "disagree": 0}, "on_each_pair's_order": {"agree": 0, "disagree": 0, "too_close_to_tell": 3}, "mean_difference": 4.07, "mean_absolute_difference_as_percent_of_the_mean_size": 5.3, "mean_absolute_difference_in_changes_between_members_as_percent_of_their_mean_size": null}, "r²SCAN-D4 against ωB97M-V": {"on_each_member's_sign": {"agree": 3, "disagree": 0}, "on_each_pair's_order": {"agree": 0, "disagree": 0, "too_close_to_tell": 3}, "mean_difference": -0.833, "mean_absolute_difference_as_percent_of_the_mean_size": 1.1, "mean_absolute_difference_in_changes_between_members_as_percent_of_their_mean_size": null}, "ωB97M(2) against ωB97M-V": {"on_each_member's_sign": {"agree": 3, "disagree": 0}, "on_each_pair's_order": {"agree": 0, "disagree": 0, "too_close_to_tell": 3}, "mean_difference": 4.07, "mean_absolute_difference_as_percent_of_the_mean_size": 5.3, "mean_absolute_difference_in_changes_between_members_as_percent_of_their_mean_size": null}}}, {"quantity": "the saddle point's enthalpy over the separate reactants at 298 K, in kJ/mol", "methods_and_checks": ["Single points, in Gaussian bases, on PBE0-D3(BJ) structures, with shared vibrational and spin–orbit terms. CCSD(T) is in a triple-zeta basis, with MP2's correction to quadruple zeta. A member may never have been made. The check that follows covers only the members that are marked as within it. A check on 9 measured activation energies (of β-hydride elimination from alkyls of B, Al and Ga, and of the decay of SiH4, Si2H6 and GeH4) missed its marks, as only 5 gave a saddle in PBE0. With ωB97M-V added for such saddles, 9 of the same cases give one, and ωB97M-V is off by a mean of 10 kJ/mol (6.3%), and most on Si2H6, whose saddle lies under its products. Its changes between like molecules are 83% off, and too few are clear for a verdict."], "members": [{"member": "Ti(MeCp)(OtBu)3", "ωB97M-V": 228.5, "PBE0-D3(BJ)": 226.5, "r²SCAN-D4": 208.2, "ωB97M(2)": 226.4}, {"member": "Zr(MeCp)(OtBu)3", "ωB97M-V": 248.8, "PBE0-D3(BJ)": 241.8, "r²SCAN-D4": 222.6, "ωB97M(2)": 247.7}, {"member": "Hf(MeCp)(OtBu)3", "ωB97M-V": 251.8, "PBE0-D3(BJ)": 245.9, "r²SCAN-D4": 226.8, "ωB97M(2)": 251.4}], "agreement": {"margin": 4.0, "all methods": {"on_each_member's_sign": {"agree": 3, "disagree": 0}, "on_each_pair's_order": {"agree": 2, "disagree": 0, "too_close_to_tell": 1}}, "PBE0-D3(BJ) against ωB97M-V": {"on_each_member's_sign": {"agree": 3, "disagree": 0}, "on_each_pair's_order": {"agree": 2, "disagree": 0, "too_close_to_tell": 1}, "mean_difference": -4.97, "mean_absolute_difference_as_percent_of_the_mean_size": 2.0, "mean_absolute_difference_in_changes_between_members_as_percent_of_their_mean_size": 21.5}, "r²SCAN-D4 against ωB97M-V": {"on_each_member's_sign": {"agree": 3, "disagree": 0}, "on_each_pair's_order": {"agree": 2, "disagree": 0, "too_close_to_tell": 1}, "mean_difference": -23.8, "mean_absolute_difference_as_percent_of_the_mean_size": 9.8, "mean_absolute_difference_in_changes_between_members_as_percent_of_their_mean_size": 25.3}, "ωB97M(2) against ωB97M-V": {"on_each_member's_sign": {"agree": 3, "disagree": 0}, "on_each_pair's_order": {"agree": 2, "disagree": 0, "too_close_to_tell": 1}, "mean_difference": -1.2, "mean_absolute_difference_as_percent_of_the_mean_size": 0.5, "mean_absolute_difference_in_changes_between_members_as_percent_of_their_mean_size": 7.3}}}]}